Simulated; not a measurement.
{"formula": "Sr2LaSbO6", "space_group": "P2_1/c", "property": "lattice thermal conductivity", "of": {"temperature_K": 600}, "method": {"name": "the phonons' Boltzmann equation with three-phonon, four-phonon and isotope scattering, and wave-like tunnelling between branches, on forces from r²SCAN", "program": "The DFT code, phono3py 4.13 and FourPhonon 1.3, with our own scripts for the force constants", "known_error": "In our test of r²SCAN near 300 K on 7 crystals with such strongly damped phonons, it was typically a factor of 1.4 from the measured value, and mostly too low."}, "notes": ["The crystal is taken as perfectly ordered, and any mixing of its elements on one kind of site, as in a solid solution, would usually lower the conductivity, and greatly if their masses differ widely.", "The conductivity is a mean over directions, for the perfect lattice as it is at 0 K, whether or not that survives to this temperature.", "The force constants were fitted to the forces in 70 randomly displaced supercells, with Born charges found by perturbation theory with r²SCAN.", "The strongest bonds set the cubic forces' share, which says little of a loosely held atom.", "The carriers' medians are weighted by the heat that each mode carries, and that of the free path needn't be the product of the other two. These medians follow whichever modes still carry the heat, so more scattering can raise them.", "Branches are counted from the lowest at each wavevector.", "The phonons' mesh has 315 wavevectors, and a listed mode's share of the heat is that of all its equivalent wavevectors together. The modes nearest Γ also stand for the longer waves that the mesh misses, so their shares, and those of the lowest frequencies, depend on the mesh. The four-phonon rates are sampled at random, so the lifetime and share of a mode that is scattered mostly that way can be far off.", "Tunnelling between branches is in the conductivity, and is left out of the shares of the heat and of the medians.", "The grains' walls are taken to scatter every phonon. The values by axis within one grain have the bulk crystal's tunnelling.", "An element's sites are numbered in the order in which the structure lists them.", "Wavevectors q are in the reciprocal axes of the conventional cell.", "The values leave out spin–orbit coupling.", "The remaining notes are on the crystal's structure and ground state.", "The gap in r²SCAN is typically 20 to 30% too narrow, by our tests."], "caution": "Some of these results are doubtful; see the notes after them.", "structure": {"cell": {"a": 5.907, "b": 6.055, "c": 10.266, "beta": 124.69}, "sites": [["Sr", "4e", 0.2618, 0.0444, 0.7492], ["La", "2a", 0, 0, 0], ["Sb", "2d", 0.5, 0, 0.5], ["O", "4e", 0.1792, 0.0369, 0.2742], ["O", "4e", 0.2745, 0.6859, 0.0463], ["O", "4e", 0.3758, 0.229, 0.0557]], "relaxed_in": "r²SCAN", "starting_structure": "a calculated one from the Materials Project"}, "values": {"conductivity_W_per_m_K": 1.4, "conductivity_by_axis_W_per_m_K": {"a": 1.4, "b": 1.4, "c": 1.4}, "principal_conductivities_W_per_m_K": [1.3, 1.4, 1.5], "isotopically_pure_conductivity_W_per_m_K": 1.4, "conductivity_in_100_nm_grains_W_per_m_K": 1.3, "conductivity_by_axis_within_one_100_nm_grain_W_per_m_K": {"a": 1.3, "b": 1.2, "c": 1.2}, "frequency_below_which_heat_is_carried_in_100_nm_grains_cm-1": {"50%": 62, "90%": 260}, "percent_of_heat_by_the_lowest_three_branches_in_100_nm_grains": 62, "lattice_thermal_diffusivity_mm2_per_s": 0.54, "isochoric_heat_capacity_MJ_per_m3_K": 2.6, "heat_carriers": {"median_free_path_nm": 9.3, "median_speed_km_per_s": 2.8, "median_lifetime_ps": 2.7, "percent_of_heat_capacity_that_carries_half_the_heat": 0.39}, "frequency_below_which_heat_is_carried_cm-1": {"50%": 53, "90%": 204}, "percent_of_heat_by_frequency_cm-1": {"0 to 50": 48, "50 to 100": 26, "100 to 150": 10, "150 to 200": 5, "200 to 250": 1, "250 to 300": 1, "300 to 350": 1, "350 to 400": 1, "400 to 450": 1, "over 450": 4}, "percent_of_heat_by_branch": {"1": 20, "2": 23, "3": 24, "4": 2, "5": 2, "6": 1, "7 to 60": 27}, "modes_that_carry_the_most_heat": [{"branch": 3, "at": "q = (0, 0, 1/5)", "equivalent_wavevectors": 2, "frequency_cm-1": 48, "speed_km_per_s": 5.9, "lifetime_ps": 7.2, "percent_of_heat": 4.6}, {"branch": 3, "at": "q = (1/9, 0, 0)", "equivalent_wavevectors": 2, "frequency_cm-1": 42, "speed_km_per_s": 5.3, "lifetime_ps": 6.9, "percent_of_heat": 3.5}, {"branch": 3, "at": "q = (1/9, 1/7, −1/5)", "equivalent_wavevectors": 4, "frequency_cm-1": 62, "speed_km_per_s": 5.3, "lifetime_ps": 3.3, "percent_of_heat": 3.1}, {"branch": 2, "at": "q = (0, 1/7, 0)", "equivalent_wavevectors": 2, "frequency_cm-1": 28, "speed_km_per_s": 3.4, "lifetime_ps": 12, "percent_of_heat": 2.8}, {"branch": 3, "at": "q = (0, 1/7, 1/5)", "equivalent_wavevectors": 4, "frequency_cm-1": 64, "speed_km_per_s": 5.3, "lifetime_ps": 2.9, "percent_of_heat": 2.7}, {"branch": 3, "at": "q = (0, 1/7, 0)", "equivalent_wavevectors": 2, "frequency_cm-1": 46, "speed_km_per_s": 5.6, "lifetime_ps": 4.1, "percent_of_heat": 2.7}, {"branch": 3, "at": "q = (1/9, 1/7, 0)", "equivalent_wavevectors": 4, "frequency_cm-1": 66, "speed_km_per_s": 5.6, "lifetime_ps": 2.5, "percent_of_heat": 2.6}, {"branch": 1, "at": "q = (1/9, 0, 0)", "equivalent_wavevectors": 2, "frequency_cm-1": 24, "speed_km_per_s": 3.1, "lifetime_ps": 15, "percent_of_heat": 2.5}], "heat_capacity_weighted_anharmonic_linewidth_percent_of_frequency": 7.5, "cubic_forces_at_classical_thermal_displacements_percent_of_harmonic": 21, "four_phonon_percent_of_heat_carrying_phonons_scattering": 20, "tunnelling_percent_of_conductivity": 40}, "ground_state": {"method": "r²SCAN", "program": "dft", "energy_above_hull_meV_per_atom": 0, "magnetic_order": "none"}, "notes_on_the_results": {"notes": ["The direction of the lowest principal value lies 21° from c.", "The conductivity would be 16% higher without four-phonon scattering, and unchanged in the relaxation-time approximation.", "Our own correction for the longest sound waves, which phono3py's mesh samples poorly, gives 11% of the conductivity.", "Tunnelling isn't calculated again for the mean values without four-phonon scattering, with one isotope of each element and in grains, but is held at 0.56 W/(m K).", "By the fitted force constants, the lowest optical mode at Γ is 80 cm⁻¹, with 38% of its kinetic energy on La, 36% on Sr, 13% on O and 13% on Sb; and the lowest mode of the waves that double the cell, at q = (1/2, 0, 0), is 39 cm⁻¹, with 41% of its kinetic energy on Sr, 37% on La and 22% on O (10% on O1). Under 40 cm⁻¹ the fit can be off by tens of cm⁻¹, and can hide a weak instability.", "At 600 K its phonons are strongly damped. Heat then also shifts their frequencies, which is left out, and can change the value by a third or more.", "A separate calculation of its harmonic spectrum, by frozen waves, found no imaginary mode at its own wavevectors.", "The remaining notes are on the crystal's structure and ground state.", "Learned potentials relaxed some other structures of this formula and put them higher, and DFT didn't calculate them, so one may still be lower."]}, "run_times": {"this_property": ["Drawing of randomly displaced supercells: 2 s on 4 vCPUs (Intel Xeon).", "r²SCAN single point, 58 runs: from 9 s (100 atoms, 2 k-points) to 35 s (100 atoms, 6 k-points) on 16 vCPUs (AMD EPYC), summing to 17 min.", "r²SCAN single point, 16 runs: from 24 s (60 atoms, 4 k-points) to 32 s (80 atoms, 2 k-points) on 4 vCPUs (AMD EPYC), summing to 7.4 min.", "r²SCAN DFPT permittivity and Born charges with their ground state (20 atoms, 36 k-points, further k-points of its own for the field's response): 15 s on 16 vCPUs (AMD EPYC).", "phono3py and FourPhonon, phonon Boltzmann transport with three-phonon scattering and randomly sampled four-phonon processes, after a fit of force constants to given forces (20 atoms, 315 three-phonon q-points): 5.6 min on 16 vCPUs (AMD EPYC).", "Together these used 6.7 vCPU-hours."]}}